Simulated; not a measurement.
{"formula": "C4H5F2NO2", "space_group": "P2_1/c", "property": "band gap", "method": {"name": "HSE06, without phonons or spin–orbit coupling, but for the values that name the coupling", "program": "dft", "known_error": "In our tests on crystals of molecules or rare-gas atoms, HSE06's gap was 2 to 4.6 eV narrower than our G₀W₀'s and 3.8 narrower than one measured band gap, though 0.3 above one edge of absorption."}, "values": {"band_gap_eV": 7.21, "gap_type": "direct", "valence_top_at": "Γ", "conduction_bottom_at": "Γ", "least_direct_gap_eV": 7.21, "band_gap_with_spin_orbit_eV": 7.21}, "structure": {"cell": {"a": 9.076, "b": 5.117, "c": 10.502, "beta": 94.87}, "sites": [["C", "4e", 0.1296, 0.1715, 0.1457], ["C", "4e", 0.2329, -0.0179, 0.5117], ["C", "4e", 0.2765, 0.5128, 0.2492], ["C", "4e", 0.3443, 0.5546, 0.1248], ["H", "4e", 0.0765, 0.2159, 0.9584], ["H", "4e", 0.1677, 0.6973, 0.9997], ["H", "4e", 0.19, 0.6582, 0.2588], ["H", "4e", 0.29, 0.0157, 0.4262], ["H", "4e", 0.3608, 0.5202, 0.3292], ["O", "4e", 0.0521, 0.5226, 0.6581], ["O", "4e", 0.2137, 0.2444, 0.7495], ["N", "4e", 0.1387, 0.2039, 0.5342], ["F", "4e", 0.4026, 0.6998, 0.6214], ["F", "4e", 0.4595, 0.1177, 0.6178]], "relaxed_in": "r²SCAN+rVV10", "starting_structure": "a measured one from the Crystallography Open Database"}, "ground_state": {"method": "r²SCAN+rVV10", "program": "dft", "energy_above_hull_meV_per_atom": 249, "band_gap_eV": 6.07, "magnetic_order": "none"}, "notes_on_the_results": {"notes": ["Spin–orbit coupling doesn't change the gap in r²SCAN on this structure, and so is taken not to change HSE06's.", "The remaining notes are on the crystal's structure and ground state.", "Its volume ends 9% smaller than in the measured structure from which it began. The calculation leaves out thermal and zero-point expansion."]}, "run_times": {"this_property": ["HSE06 single point with band energies (56 atoms, 12 k-points, bands at 4 k-points): 17 s on 16 vCPUs (AMD EPYC).", "r²SCAN single point, 2 runs (56 atoms): 4 s (24 k-points) and 21 s (80 k-points) on 16 vCPUs.", "r²SCAN single point with band energies, 2 runs (56 atoms, 24 k-points): 5 s (bands at 5 k-points) and 39 s (bands at 72 k-points) on 16 vCPUs.", "r²SCAN+SOC single point with band energies (56 atoms, 24 k-points, with a search for the band edges over many further k-points): 17 s on 16 vCPUs (AMD EPYC).", "Together these used 27 vCPU-minutes.", "Of these, the runs added for a study of the band edges with spin–orbit coupling (methods run: r²SCAN, r²SCAN+SOC) used 23 vCPU-minutes.", "A calculation may also rest on runs that weren't added for it."]}}